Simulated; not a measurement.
{"formula": "Cs2Ge3Br8", "space_group": "C2/m", "property": "effective masses", "method": {"name": "r²SCAN+rVV10 without spin–orbit coupling or phonons, as the bare bands' conductivity masses, averaged over each edge's carriers at 300 K", "program": "The DFT code and BoltzTraP2 26.3.1", "known_error": "We have no test on bands as narrow as its holes', whose masses depend strongly on the functional, and whose real carriers often hop as small polarons, while in our tests the electrons' masses of 12 semiconductors were 8% off HSE06's."}, "notes": ["A carrier's mass is the harmonic mean over directions.", "The distance to the next band is the least at one k-point, among the states within 0.1 eV of the edge.", "Coordinates of k are in the reciprocal axes of the conventional cell.", "The remaining notes are on the crystal's structure and ground state.", "The gap of a halide in r²SCAN+rVV10 is typically 25 to 35% too narrow, by our tests."], "structure": {"cell": {"a": 17.075, "b": 8.019, "c": 7.289, "beta": 105.99}, "sites": [["Cs", "4i", 0.257, 0, 0.8169], ["Ge", "2a", 0, 0, 0], ["Ge", "4h", 0, 0.2554, 0.5], ["Br", "4i", 0.106, 0, 0.3738], ["Br", "4i", 0.4018, 0, 0.5562], ["Br", "8j", 0.0917, 0.2462, 0.8819]], "relaxed_in": "r²SCAN+rVV10", "starting_structure": "a calculated one from the Alexandria database"}, "values": {"electron_mass_mₑ": 0.66, "electron_masses_by_direction_mₑ": {"along b": 0.38, "along c": 0.63, "normal to the bc plane": 3.2}, "electron_density_of_states_mass_mₑ": 0.84, "effective_density_of_conduction_states_at_300_K_per_cm3": 1.9e+19, "conduction_bottom_at": "zone-boundary point k = (1, 0, 0)", "distance_to_the_next_conduction_band_eV": 0.73, "hole_mass_mₑ": 5.3, "hole_masses_by_direction_mₑ": {"along b": 2.5, "at 28° from [101]": 6.9, "at 17° from [10−1]": 48}, "hole_density_of_states_mass_mₑ": 10, "effective_density_of_valence_states_at_300_K_per_cm3": 8.3e+20, "valence_top_at": "near k = (0.92, 0.39, 0.03)", "distance_to_the_next_valence_band_eV": 0.01}, "ground_state": {"method": "r²SCAN+rVV10", "program": "dft", "energy_above_hull_meV_per_atom": 81, "magnetic_order": "none"}, "run_times": {"this_property": ["r²SCAN+rVV10 single point with band energies, 5 runs (13 atoms, 24 k-points): from 8 s (bands at 37 k-points) to 44 s (bands at 320 k-points) on 16 vCPUs (Intel Xeon), summing to 2.2 min.", "r²SCAN+rVV10 single point with band energies (13 atoms, 24 k-points, bands at 1 k-point): 14 s on 4 vCPUs (Intel Xeon).", "BoltzTraP2, band interpolation and Boltzmann transport (13 atoms, 4 bands, 506 irreducible k-points): 3 s on 4 vCPUs (AMD EPYC).", "Together these used 37 vCPU-minutes."]}}